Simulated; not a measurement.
{"formula": "Lu2Mo4O15", "space_group": "P2_1/c", "property": "infrared spectrum", "method": {"name": "r²SCAN, from the harmonic vibrations at Γ and the Born charges", "program": "dft", "known_error": "In our tests of r²SCAN on 200 measured infrared and Raman lines of 41 crystals, half of the frequencies were within 1.6% and nine in ten within 7%, soft ones worst, but no intensity was compared with a measurement."}, "notes": ["By symmetry, the optical modes are 30Ag + 30Bg, seen in Raman spectra alone; and 32Au + 31Bu, seen in infrared spectra alone.", "Only a few kinds of bond are examined in naming a mode's motion, so it may also stretch others.", "The lines are at their harmonic, transverse frequencies. Stability away from Γ wasn't calculated. Intensities are areas, averaged over directions and for a mole of the formula as it's written. A relative one has the largest as 100, and is null where symmetry forbids the line. Brackets give the direction of the field that is absorbed. Only the main shares of the kinetic energy are given.", "The remaining notes are on the crystal's structure and ground state.", "In a wide-gap oxide of Ti, V, Nb, Ta, Mo or W, the gap in r²SCAN is typically 0 to 15% below the measured edge of absorption, by our tests."], "caution": "Some of these results are doubtful; see the notes after them.", "structure": {"cell": {"a": 6.743, "b": 9.487, "c": 10.467, "beta": 105}, "sites": [["Lu", "4e", 0.2894, 0.0225, 0.7249], ["Mo", "4e", 0.1196, 0.0969, 0.1568], ["Mo", "4e", 0.4211, 0.7432, 0.9902], ["O", "2a", 0, 0, 0], ["O", "4e", 0.0493, 0.0295, 0.2944], ["O", "4e", 0.1125, 0.2198, 0.6472], ["O", "4e", 0.256, 0.6353, 0.3825], ["O", "4e", 0.2808, 0.6524, 0.0845], ["O", "4e", 0.3793, 0.0559, 0.1835], ["O", "4e", 0.3779, 0.1657, 0.8993], ["O", "4e", 0.475, 0.1242, 0.603]], "relaxed_in": "r²SCAN", "starting_structure": "a calculated one from the Materials Project"}, "values": {"infrared_active_lines": 63, "strongest_line_cm-1": 846, "its_intensity_km_per_mol": 2548, "total_intensity_km_per_mol": 17950, "highest_polar_longitudinal_frequency_cm-1": 1000, "lines": [{"frequency_cm-1": 54, "symmetry": "Au (∥ b)", "relative_intensity": 0, "raman_active": false, "kinetic_energy": "O 60%, Mo 37%"}, {"frequency_cm-1": 57, "symmetry": "Bg", "relative_intensity": null, "raman_active": true, "kinetic_energy": "Lu 47%, O 27%, Mo 26%"}, {"frequency_cm-1": 65, "symmetry": "Au (∥ b)", "relative_intensity": 0, "raman_active": false, "kinetic_energy": "Lu 42%, Mo 33%, O 24%"}, {"frequency_cm-1": 65, "symmetry": "Bu (⊥ b)", "relative_intensity": 0, "raman_active": false, "kinetic_energy": "O 75%, Mo 18%"}, {"frequency_cm-1": 67, "symmetry": "Ag", "relative_intensity": null, "raman_active": true, "kinetic_energy": "Lu 43%, Mo 31%, O 26%"}, {"frequency_cm-1": 69, "symmetry": "Au (∥ b)", "relative_intensity": 0, "raman_active": false, "kinetic_energy": "Mo 44%, O 33%, Lu 23%"}, {"frequency_cm-1": 72, "symmetry": "Ag", "relative_intensity": null, "raman_active": true, "kinetic_energy": "Mo 46%, O 30%, Lu 24%"}, {"frequency_cm-1": 87, "symmetry": "Bg", "relative_intensity": null, "raman_active": true, "kinetic_energy": "Lu 45%, O 32%, Mo 23%"}, {"frequency_cm-1": 87, "symmetry": "Bu (⊥ b)", "relative_intensity": 0, "raman_active": false, "kinetic_energy": "O 51%, Mo 40%"}, {"frequency_cm-1": 90, "symmetry": "Ag", "relative_intensity": null, "raman_active": true, "kinetic_energy": "Lu 65%, Mo 18%, O 17%"}, {"frequency_cm-1": 90, "symmetry": "Bg", "relative_intensity": null, "raman_active": true, "kinetic_energy": "O 45%, Mo 42%", "motion": "shifts MoO₄ groups"}, {"frequency_cm-1": 100, "symmetry": "Ag", "relative_intensity": null, "raman_active": true, "kinetic_energy": "O 47%, Mo 36%, Lu 18%"}, {"frequency_cm-1": 101, "symmetry": "Au (∥ b)", "relative_intensity": 0, "raman_active": false, "kinetic_energy": "Mo 39%, O 37%, Lu 24%"}, {"frequency_cm-1": 103, "symmetry": "Bu (⊥ b)", "relative_intensity": 1, "raman_active": false, "kinetic_energy": "O 51%, Mo 40%"}, {"frequency_cm-1": 103, "symmetry": "Bg", "relative_intensity": null, "raman_active": true, "kinetic_energy": "O 47%, Lu 36%, Mo 17%"}, {"frequency_cm-1": 108, "symmetry": "Bu (⊥ b)", "relative_intensity": 3, "raman_active": false, "kinetic_energy": "Mo 43%, O 38%, Lu 18%"}, {"frequency_cm-1": 108, "symmetry": "Au (∥ b)", "relative_intensity": 0, "raman_active": false, "kinetic_energy": "O 46%, Lu 32%, Mo 22%"}, {"frequency_cm-1": 111, "symmetry": "Ag", "relative_intensity": null, "raman_active": true, "kinetic_energy": "O 44%, Lu 41%, Mo 15%"}, {"frequency_cm-1": 117, "symmetry": "Ag", "relative_intensity": null, "raman_active": true, "kinetic_energy": "O 59%, Mo 35%"}, {"frequency_cm-1": 124, "symmetry": "Bu (⊥ b)", "relative_intensity": 3, "raman_active": false, "kinetic_energy": "Lu 46%, O 42%"}, {"frequency_cm-1": 124, "symmetry": "Bg", "relative_intensity": null, "raman_active": true, "kinetic_energy": "O 48%, Mo 44%"}, {"frequency_cm-1": 129, "symmetry": "Au (∥ b)", "relative_intensity": 3, "raman_active": false, "kinetic_energy": "Mo 45%, O 35%, Lu 21%"}, {"frequency_cm-1": 138, "symmetry": "Bg", "relative_intensity": null, "raman_active": true, "kinetic_energy": "Lu 48%, Mo 29%, O 23%"}, {"frequency_cm-1": 140, "symmetry": "Ag", "relative_intensity": null, "raman_active": true, "kinetic_energy": "Mo 43%, O 43%"}, {"frequency_cm-1": 140, "symmetry": "Bg", "relative_intensity": null, "raman_active": true, "kinetic_energy": "O 91%"}, {"frequency_cm-1": 143, "symmetry": "Au (∥ b)", "relative_intensity": 4, "raman_active": false, "kinetic_energy": "O 47%, Mo 27%, Lu 25%"}, {"frequency_cm-1": 144, "symmetry": "Bu (⊥ b)", "relative_intensity": 0, "raman_active": false, "kinetic_energy": "Mo 42%, O 42%, Lu 16%"}, {"frequency_cm-1": 147, "symmetry": "Au (∥ b)", "relative_intensity": 1, "raman_active": false, "kinetic_energy": "O 72%, Lu 20%", "motion": "bends Mo₂O₇ groups"}, {"frequency_cm-1": 149, "symmetry": "Bg", "relative_intensity": null, "raman_active": true, "kinetic_energy": "O 61%, Mo 22%, Lu 17%"}, {"frequency_cm-1": 153, "symmetry": "Bu (⊥ b)", "relative_intensity": 2, "raman_active": false, "kinetic_energy": "O 45%, Lu 31%, Mo 24%"}, {"frequency_cm-1": 153, "symmetry": "Ag", "relative_intensity": null, "raman_active": true, "kinetic_energy": "O 56%, Lu 28%, Mo 16%"}, {"frequency_cm-1": 158, "symmetry": "Bg", "relative_intensity": null, "raman_active": true, "kinetic_energy": "Mo 54%, O 34%"}, {"frequency_cm-1": 160, "symmetry": "Au (∥ b)", "relative_intensity": 4, "raman_active": false, "kinetic_energy": "O 64%, Mo 25%"}, {"frequency_cm-1": 162, "symmetry": "Bu (⊥ b)", "relative_intensity": 0, "raman_active": false, "kinetic_energy": "O 62%, Mo 28%"}, {"frequency_cm-1": 164, "symmetry": "Ag", "relative_intensity": null, "raman_active": true, "kinetic_energy": "Mo 39%, O 33%, Lu 28%", "motion": "shifts MoO₄ groups"}, {"frequency_cm-1": 169, "symmetry": "Au (∥ b)", "relative_intensity": 8, "raman_active": false, "kinetic_energy": "Lu 39%, Mo 34%, O 27%"}, {"frequency_cm-1": 174, "symmetry": "Bu (⊥ b)", "relative_intensity": 8, "raman_active": false, "kinetic_energy": "O 58%, Lu 27%"}, {"frequency_cm-1": 177, "symmetry": "Bu (⊥ b)", "relative_intensity": 14, "raman_active": false, "kinetic_energy": "O 46%, Lu 33%, Mo 21%"}, {"frequency_cm-1": 180, "symmetry": "Bg", "relative_intensity": null, "raman_active": true, "kinetic_energy": "Lu 40%, Mo 37%, O 24%"}, {"frequency_cm-1": 189, "symmetry": "Ag", "relative_intensity": null, "raman_active": true, "kinetic_energy": "O 77%"}, {"frequency_cm-1": 197, "symmetry": "Au (∥ b)", "relative_intensity": 0, "raman_active": false, "kinetic_energy": "O 78%"}, {"frequency_cm-1": 206, "symmetry": "Bu (⊥ b)", "relative_intensity": 0, "raman_active": false, "kinetic_energy": "O 81%", "motion": "bends Mo₂O₇ groups"}, {"frequency_cm-1": 206, "symmetry": "Bg", "relative_intensity": null, "raman_active": true, "kinetic_energy": "O 85%"}, {"frequency_cm-1": 209, "symmetry": "Au (∥ b)", "relative_intensity": 1, "raman_active": false, "kinetic_energy": "O 88%"}, {"frequency_cm-1": 210, "symmetry": "Ag", "relative_intensity": null, "raman_active": true, "kinetic_energy": "O 91%"}, {"frequency_cm-1": 221, "symmetry": "Au (∥ b)", "relative_intensity": 0, "raman_active": false, "kinetic_energy": "O 93%", "motion": "bends Mo₂O₇ groups"}, {"frequency_cm-1": 229, "symmetry": "Ag", "relative_intensity": null, "raman_active": true, "kinetic_energy": "O 68%, Mo 30%", "motion": "bends Mo₂O₇ groups"}, {"frequency_cm-1": 230, "symmetry": "Bg", "relative_intensity": null, "raman_active": true, "kinetic_energy": "O 69%, Mo 28%", "motion": "bends Mo₂O₇ groups"}, {"frequency_cm-1": 240, "symmetry": "Bu (⊥ b)", "relative_intensity": 3, "raman_active": false, "kinetic_energy": "O 92%", "motion": "bends Mo₂O₇ groups"}, {"frequency_cm-1": 245, "symmetry": "Bg", "relative_intensity": null, "raman_active": true, "kinetic_energy": "O 77%"}, {"frequency_cm-1": 247, "symmetry": "Ag", "relative_intensity": null, "raman_active": true, "kinetic_energy": "O 67%, Mo 23%"}, {"frequency_cm-1": 250, "symmetry": "Ag", "relative_intensity": null, "raman_active": true, "kinetic_energy": "O 88%", "motion": "bends Mo₂O₇ groups"}, {"frequency_cm-1": 254, "symmetry": "Bu (⊥ b)", "relative_intensity": 4, "raman_active": false, "kinetic_energy": "O 79%", "motion": "turns MoO₄ groups"}, {"frequency_cm-1": 267, "symmetry": "Bg", "relative_intensity": null, "raman_active": true, "kinetic_energy": "O 76%, Mo 22%"}, {"frequency_cm-1": 268, "symmetry": "Au (∥ b)", "relative_intensity": 1, "raman_active": false, "kinetic_energy": "O 79%, Mo 16%", "motion": "turns MoO₄ groups"}, {"frequency_cm-1": 275, "symmetry": "Au (∥ b)", "relative_intensity": 0, "raman_active": false, "kinetic_energy": "O 89%", "motion": "bends MoO₄ groups"}, {"frequency_cm-1": 276, "symmetry": "Bu (⊥ b)", "relative_intensity": 12, "raman_active": false, "kinetic_energy": "O 87%"}, {"frequency_cm-1": 277, "symmetry": "Ag", "relative_intensity": null, "raman_active": true, "kinetic_energy": "O 83%, Mo 16%", "motion": "bends Mo₂O₇ groups"}, {"frequency_cm-1": 288, "symmetry": "Au (∥ b)", "relative_intensity": 0, "raman_active": false, "kinetic_energy": "O 94%", "motion": "bends MoO₄ groups"}, {"frequency_cm-1": 289, "symmetry": "Bu (⊥ b)", "relative_intensity": 1, "raman_active": false, "kinetic_energy": "O 88%"}, {"frequency_cm-1": 290, "symmetry": "Bg", "relative_intensity": null, "raman_active": true, "kinetic_energy": "O 75%, Mo 20%"}, {"frequency_cm-1": 301, "symmetry": "Ag", "relative_intensity": null, "raman_active": true, "kinetic_energy": "O 76%, Mo 23%", "motion": "bends MoO₄ groups"}, {"frequency_cm-1": 307, "symmetry": "Au (∥ b)", "relative_intensity": 0, "raman_active": false, "kinetic_energy": "O 84%, Mo 16%", "motion": "bends Mo₂O₇ groups"}, {"frequency_cm-1": 309, "symmetry": "Bg", "relative_intensity": null, "raman_active": true, "kinetic_energy": "O 87%"}, {"frequency_cm-1": 309, "symmetry": "Au (∥ b)", "relative_intensity": 1, "raman_active": false, "kinetic_energy": "O 87%"}, {"frequency_cm-1": 310, "symmetry": "Bu (⊥ b)", "relative_intensity": 8, "raman_active": false, "kinetic_energy": "O 89%", "motion": "bends MoO₄ groups"}, {"frequency_cm-1": 324, "symmetry": "Bu (⊥ b)", "relative_intensity": 1, "raman_active": false, "kinetic_energy": "O 88%", "motion": "bends Mo₂O₇ groups"}, {"frequency_cm-1": 326, "symmetry": "Ag", "relative_intensity": null, "raman_active": true, "kinetic_energy": "O 93%", "motion": "bends MoO₄ groups"}, {"frequency_cm-1": 327, "symmetry": "Bg", "relative_intensity": null, "raman_active": true, "kinetic_energy": "O 94%", "motion": "bends MoO₄ groups"}, {"frequency_cm-1": 328, "symmetry": "Ag", "relative_intensity": null, "raman_active": true, "kinetic_energy": "O 84%, Mo 16%", "motion": "bends MoO₄ groups"}, {"frequency_cm-1": 328, "symmetry": "Au (∥ b)", "relative_intensity": 7, "raman_active": false, "kinetic_energy": "O 82%, Mo 17%"}, {"frequency_cm-1": 329, "symmetry": "Bg", "relative_intensity": null, "raman_active": true, "kinetic_energy": "O 90%", "motion": "bends MoO₄ groups"}, {"frequency_cm-1": 342, "symmetry": "Bu (⊥ b)", "relative_intensity": 2, "raman_active": false, "kinetic_energy": "O 88%"}, {"frequency_cm-1": 346, "symmetry": "Au (∥ b)", "relative_intensity": 2, "raman_active": false, "kinetic_energy": "O 93%", "motion": "bends MoO₄ groups"}, {"frequency_cm-1": 347, "symmetry": "Au (∥ b)", "relative_intensity": 0, "raman_active": false, "kinetic_energy": "O 92%"}, {"frequency_cm-1": 348, "symmetry": "Ag", "relative_intensity": null, "raman_active": true, "kinetic_energy": "O 92%", "motion": "bends MoO₄ groups"}, {"frequency_cm-1": 348, "symmetry": "Bg", "relative_intensity": null, "raman_active": true, "kinetic_energy": "O 90%", "motion": "bends MoO₄ groups"}, {"frequency_cm-1": 351, "symmetry": "Bu (⊥ b)", "relative_intensity": 0, "raman_active": false, "kinetic_energy": "O 91%", "motion": "bends MoO₄ groups"}, {"frequency_cm-1": 360, "symmetry": "Ag", "relative_intensity": null, "raman_active": true, "kinetic_energy": "O 94%", "motion": "bends MoO₄ groups"}, {"frequency_cm-1": 360, "symmetry": "Bu (⊥ b)", "relative_intensity": 7, "raman_active": false, "kinetic_energy": "O 83%, Mo 17%", "motion": "bends MoO₄ groups"}, {"frequency_cm-1": 364, "symmetry": "Bg", "relative_intensity": null, "raman_active": true, "kinetic_energy": "O 88%"}, {"frequency_cm-1": 375, "symmetry": "Ag", "relative_intensity": null, "raman_active": true, "kinetic_energy": "O 86%"}, {"frequency_cm-1": 377, "symmetry": "Bu (⊥ b)", "relative_intensity": 0, "raman_active": false, "kinetic_energy": "O 96%", "motion": "bends Mo₂O₇ groups"}, {"frequency_cm-1": 379, "symmetry": "Au (∥ b)", "relative_intensity": 0, "raman_active": false, "kinetic_energy": "O 95%", "motion": "bends Mo₂O₇ groups"}, {"frequency_cm-1": 382, "symmetry": "Bg", "relative_intensity": null, "raman_active": true, "kinetic_energy": "O 77%, Mo 22%"}, {"frequency_cm-1": 393, "symmetry": "Bu (⊥ b)", "relative_intensity": 12, "raman_active": false, "kinetic_energy": "O 93%", "motion": "bends Mo₂O₇ groups"}, {"frequency_cm-1": 395, "symmetry": "Au (∥ b)", "relative_intensity": 0, "raman_active": false, "kinetic_energy": "O 91%", "motion": "bends Mo₂O₇ groups"}, {"frequency_cm-1": 403, "symmetry": "Bg", "relative_intensity": null, "raman_active": true, "kinetic_energy": "O 94%"}, {"frequency_cm-1": 407, "symmetry": "Ag", "relative_intensity": null, "raman_active": true, "kinetic_energy": "O 89%"}, {"frequency_cm-1": 410, "symmetry": "Bu (⊥ b)", "relative_intensity": 3, "raman_active": false, "kinetic_energy": "O 94%", "motion": "bends MoO₄ groups"}, {"frequency_cm-1": 415, "symmetry": "Ag", "relative_intensity": null, "raman_active": true, "kinetic_energy": "O 66%, Mo 34%"}, {"frequency_cm-1": 416, "symmetry": "Au (∥ b)", "relative_intensity": 0, "raman_active": false, "kinetic_energy": "O 96%"}, {"frequency_cm-1": 428, "symmetry": "Bg", "relative_intensity": null, "raman_active": true, "kinetic_energy": "O 67%, Mo 32%"}, {"frequency_cm-1": 777, "symmetry": "Bu (⊥ b)", "relative_intensity": 64, "raman_active": false, "kinetic_energy": "O 84%, Mo 16%", "motion": "stretches Mo–O antisymmetrically"}, {"frequency_cm-1": 778, "symmetry": "Au (∥ b)", "relative_intensity": 44, "raman_active": false, "kinetic_energy": "O 84%, Mo 16%", "motion": "stretches Mo–O antisymmetrically"}, {"frequency_cm-1": 795, "symmetry": "Ag", "relative_intensity": null, "raman_active": true, "kinetic_energy": "O 81%, Mo 19%", "motion": "stretches Mo–O antisymmetrically"}, {"frequency_cm-1": 803, "symmetry": "Bg", "relative_intensity": null, "raman_active": true, "kinetic_energy": "O 81%, Mo 19%", "motion": "stretches Mo–O antisymmetrically"}, {"frequency_cm-1": 809, "symmetry": "Au (∥ b)", "relative_intensity": 38, "raman_active": false, "kinetic_energy": "O 81%, Mo 19%", "motion": "stretches Mo–O antisymmetrically"}, {"frequency_cm-1": 809, "symmetry": "Bu (⊥ b)", "relative_intensity": 80, "raman_active": false, "kinetic_energy": "O 81%, Mo 19%", "motion": "stretches Mo–O antisymmetrically"}, {"frequency_cm-1": 822, "symmetry": "Ag", "relative_intensity": null, "raman_active": true, "kinetic_energy": "O 79%, Mo 21%", "motion": "stretches Mo–O antisymmetrically"}, {"frequency_cm-1": 830, "symmetry": "Au (∥ b)", "relative_intensity": 2, "raman_active": false, "kinetic_energy": "O 81%, Mo 19%", "motion": "stretches Mo–O antisymmetrically"}, {"frequency_cm-1": 844, "symmetry": "Bg", "relative_intensity": null, "raman_active": true, "kinetic_energy": "O 81%, Mo 19%", "motion": "stretches Mo–O antisymmetrically"}, {"frequency_cm-1": 845, "symmetry": "Bu (⊥ b)", "relative_intensity": 56, "raman_active": false, "kinetic_energy": "O 81%, Mo 19%", "motion": "stretches Mo–O antisymmetrically"}, {"frequency_cm-1": 846, "symmetry": "Au (∥ b)", "relative_intensity": 100, "raman_active": false, "kinetic_energy": "O 79%, Mo 21%", "motion": "stretches Mo–O antisymmetrically"}, {"frequency_cm-1": 847, "symmetry": "Ag", "relative_intensity": null, "raman_active": true, "kinetic_energy": "O 79%, Mo 21%", "motion": "stretches Mo–O antisymmetrically"}, {"frequency_cm-1": 851, "symmetry": "Bg", "relative_intensity": null, "raman_active": true, "kinetic_energy": "O 80%, Mo 20%", "motion": "stretches Mo–O antisymmetrically"}, {"frequency_cm-1": 852, "symmetry": "Bu (⊥ b)", "relative_intensity": 51, "raman_active": false, "kinetic_energy": "O 81%, Mo 19%", "motion": "stretches Mo–O antisymmetrically"}, {"frequency_cm-1": 856, "symmetry": "Ag", "relative_intensity": null, "raman_active": true, "kinetic_energy": "O 81%, Mo 19%", "motion": "stretches Mo–O antisymmetrically"}, {"frequency_cm-1": 866, "symmetry": "Bg", "relative_intensity": null, "raman_active": true, "kinetic_energy": "O 81%, Mo 19%", "motion": "stretches Mo–O antisymmetrically"}, {"frequency_cm-1": 866, "symmetry": "Bu (⊥ b)", "relative_intensity": 82, "raman_active": false, "kinetic_energy": "O 80%, Mo 20%", "motion": "stretches Mo–O antisymmetrically"}, {"frequency_cm-1": 870, "symmetry": "Au (∥ b)", "relative_intensity": 24, "raman_active": false, "kinetic_energy": "O 81%, Mo 18%", "motion": "stretches Mo–O antisymmetrically"}, {"frequency_cm-1": 870, "symmetry": "Ag", "relative_intensity": null, "raman_active": true, "kinetic_energy": "O 82%, Mo 18%", "motion": "stretches Mo–O antisymmetrically"}, {"frequency_cm-1": 942, "symmetry": "Bu (⊥ b)", "relative_intensity": 8, "raman_active": false, "kinetic_energy": "O 90%", "motion": "stretches Mo–O"}, {"frequency_cm-1": 949, "symmetry": "Bg", "relative_intensity": null, "raman_active": true, "kinetic_energy": "O 93%", "motion": "stretches Mo–O"}, {"frequency_cm-1": 955, "symmetry": "Bg", "relative_intensity": null, "raman_active": true, "kinetic_energy": "O 97%", "motion": "stretches Mo–O symmetrically"}, {"frequency_cm-1": 958, "symmetry": "Ag", "relative_intensity": null, "raman_active": true, "kinetic_energy": "O 97%", "motion": "stretches Mo–O symmetrically"}, {"frequency_cm-1": 958, "symmetry": "Au (∥ b)", "relative_intensity": 5, "raman_active": false, "kinetic_energy": "O 98%", "motion": "stretches Mo–O"}, {"frequency_cm-1": 963, "symmetry": "Bu (⊥ b)", "relative_intensity": 19, "raman_active": false, "kinetic_energy": "O 95%", "motion": "stretches Mo–O"}, {"frequency_cm-1": 967, "symmetry": "Au (∥ b)", "relative_intensity": 4, "raman_active": false, "kinetic_energy": "O 85%", "motion": "stretches Mo–O"}, {"frequency_cm-1": 972, "symmetry": "Ag", "relative_intensity": null, "raman_active": true, "kinetic_energy": "O 96%", "motion": "stretches Mo–O symmetrically"}, {"frequency_cm-1": 975, "symmetry": "Bu (⊥ b)", "relative_intensity": 2, "raman_active": false, "kinetic_energy": "O 98%", "motion": "stretches Mo–O"}, {"frequency_cm-1": 978, "symmetry": "Au (∥ b)", "relative_intensity": 0, "raman_active": false, "kinetic_energy": "O 99%", "motion": "stretches Mo–O"}, {"frequency_cm-1": 988, "symmetry": "Bg", "relative_intensity": null, "raman_active": true, "kinetic_energy": "O 86%", "motion": "stretches Mo–O antisymmetrically"}]}, "ground_state": {"method": "r²SCAN", "program": "dft", "energy_above_hull_meV_per_atom": 0, "magnetic_order": "none"}, "notes_on_the_results": {"notes": ["The second strongest line, at 866 cm⁻¹, is 82% as strong as the strongest, so a small error could make them change places.", "The Born charges, as means over directions and each element's atoms, are 4.88 for Lu, 4.38 for Mo and −1.82 for O. A line's dipole needn't follow from the mean Born charges, since their principal values run from 3.50 to 5.37 for Mo and from −5.62 to −0.38 for O."]}, "run_times": {"this_property": ["r²SCAN DFPT Γ-point phonons, permittivity and Born charges with their ground state (42 atoms, 20 k-points, further k-points of its own for the field's response): 4.1 min on 16 vCPUs (AMD EPYC)."]}}